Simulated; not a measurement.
{"formula": "MgGaAlTe3Se", "space_group": "P1", "property": "relaxed structure and formation energy", "method": {"name": "r²SCAN+rVV10", "program": "dft", "known_error": "On compounds with a large volume per atom in our tests, it missed measured formation enthalpies by 0.06 eV per atom and volumes by 1.7% on average. Its competing phases and elements may have used any of our builds. Put on one zero, their energies agreed within 0.13 meV per atom in nine of ten, but about one magnetic run in fifty ended in another state."}, "notes": ["A learned potential took the relaxation's first steps, and DFT finished it. No distortion of lower symmetry was looked for, except any that an order of spins or orbitals brings, so the crystal may be unstable against one.", "The values with spin–orbit coupling rest on a further run, with no atom moved. All the others leave it out.", "The hull is built from a list of measured and predicted phases of these elements, in the same method. Most of those were relaxed by a learned potential and then loosely by DFT, which in a few left the potential's cell as it was.", "A label such as Te1 counts that element's sites, in the structure's order.", "Our list of phases has no other structure of this formula, so none was compared.", "The gap in r²SCAN+rVV10 is typically 20 to 30% too narrow, by our tests.", "With spin–orbit coupling a gap in r²SCAN+rVV10 is usually too narrow, so it needn't be nearer the real one than the gap without."], "values": {"formation_energy_eV_per_atom": -0.722, "energy_above_hull_meV_per_atom": 27, "cohesive_energy_eV_per_atom": 3.41, "band_gap_eV": 1.93, "gap_is_direct": false, "least_direct_gap_eV": 2.16, "density_g_per_cm3": 4.57, "volume_Å3_per_atom": 30.27, "magnetic_order": "none", "formation_energy_with_spin_orbit_eV_per_atom": -0.715, "band_gap_with_spin_orbit_eV": 1.73, "least_direct_gap_with_spin_orbit_eV": 2.01, "dimensions_of_bonding": 3, "is_polar": true, "nearest_neighbours_Å": {"Al–Se": 2.41, "Ga–Se": 2.45, "Mg–Se": 2.59, "Al–Te": 2.62}, "neighbours": {"Mg": "1 Se at 2.59 Å and 3 Te (1 at 2.79 and 2 at 2.80 Å) [MgSeTe₃ tetrahedron, angles 104 to 114°]", "Ga": "1 Se at 2.45 Å and 3 Te at 2.62 Å [GaSeTe₃ tetrahedron, angles 105 to 114°]", "Al": "1 Se at 2.41 Å and 3 Te (1 at 2.62 and 2 at 2.63 Å) [AlSeTe₃ tetrahedron, angles 102 to 120°]", "Te1, Te2 and Te3": "1 Al at 2.62 to 2.63 Å, 1 Ga at 2.62 Å and 1 Mg at 2.79 to 2.80 Å", "Se": "1 Al at 2.41 Å, 1 Ga at 2.45 Å and 1 Mg at 2.59 Å"}, "shortest_distances_of_other_pairs_Å": {"Mg–Al": 3.98, "Ga–Al": 3.98}, "lowest_mixture_of_other_formulas": [{"formula": "MgAl2Te4", "space_group": "I-4", "share_of_atoms": 0.375, "formation_energy_eV_per_atom": -0.688, "structure_is_by_analogy": true}, {"formula": "Ga2Te3", "space_group": "Cc", "share_of_atoms": 0.357, "formation_energy_eV_per_atom": -0.382, "structure_is_from": "the Materials Project"}, {"formula": "MgSe", "space_group": "Fm-3m", "share_of_atoms": 0.143, "formation_energy_eV_per_atom": -1.473, "structure_is_from": "the Materials Project"}, {"formula": "MgAl2Se4", "space_group": "I-4", "share_of_atoms": 0.125, "formation_energy_eV_per_atom": -1.151, "structure_is_by_analogy": true}], "energy_above_that_mixture_meV_per_atom": 27}, "structure": {"cell": {"a": 6.045, "b": 6.12, "c": 7.111, "alpha": 115.19, "beta": 113.92, "gamma": 90.94}, "sites": [["Mg", "1a", 0, 0, 0], ["Ga", "1a", 0.4735, 0.4727, 0.9912], ["Al", "1a", 0.2389, 0.712, 0.4775], ["Te", "1a", 0.0914, 0.5681, 0.7147], ["Te", "1a", 0.5966, 0.1132, 0.7126], ["Te", "1a", 0.8517, 0.858, 0.2654], ["Se", "1a", 0.377, 0.3757, 0.2534]], "relaxed_in": "r²SCAN+rVV10", "before_relaxation": {"source": "a calculated one from the Open Quantum Materials Database", "space_group": "P1", "cell": {"a": 6.138, "b": 6.191, "c": 7.206, "alpha": 115.15, "beta": 113.58, "gamma": 91.24}, "sites": [["Mg", "1a", 0, 0, 0], ["Ga", "1a", 0.4774, 0.4766, 0.9947], ["Al", "1a", 0.2409, 0.7165, 0.4803], ["Te", "1a", 0.0963, 0.5711, 0.7184], ["Te", "1a", 0.601, 0.1146, 0.7157], ["Te", "1a", 0.8565, 0.8631, 0.2718], ["Se", "1a", 0.3743, 0.3784, 0.2549]]}}, "notes_on_the_results": {"notes": ["Through its 3 Te and 1 Se, Mg shares corners with 4 Ga and 4 Al. Through its 3 Te and 1 Se, Ga shares corners with 4 Mg and 4 Al. Through its 3 Te and 1 Se, Al shares corners with 4 Mg and 4 Ga.", "The formation energy is relative to hcp Mg, α-Ga, fcc Al, trigonal Te and trigonal Se.", "No moments survive from a start with parallel spins.", "The band gap is indirect, from a point near k = (0.24, −0.04, 0.14) to the zone-boundary point k = (0, 0, 0.5). The least direct gap lies at the zone-boundary point k = (0.5, 0.5, −0.5). Here k is in the reciprocal axes of the conventional cell."]}, "run_times": {"relaxation_and_ground_state": ["The learned potential PET-MAD, first guess at the structure, which DFT may not use (7 atoms): 13 s on 4 vCPUs (AMD EPYC).", "r²SCAN+rVV10 single point, 2 runs (7 atoms): 11 s (36 k-points) and 30 s (48 k-points, spin-polarised) on 4 vCPUs (AMD EPYC).", "r²SCAN+rVV10 single point (7 atoms, 180 k-points): 13 s on 16 vCPUs (AMD EPYC).", "r²SCAN+rVV10 relaxation (7 atoms, 48 k-points, 5 steps): 9 s on 16 vCPUs (AMD EPYC).", "r²SCAN+rVV10 single point with band energies, 2 runs (7 atoms, 48 k-points): 11 s (bands at 82 k-points) and 17 s (bands at 197 k-points) on 16 vCPUs (AMD EPYC).", "r²SCAN+rVV10 single point with band energies (7 atoms, 48 k-points, bands at 15 k-points): 18 s on 4 vCPUs (AMD EPYC).", "r²SCAN+rVV10+SOC single point with band energies, 2 runs (7 atoms, 36 k-points): 15 s (bands at 12 k-points) and 15 s (with a search for the band edges over many further k-points) on 16 vCPUs (AMD EPYC).", "Together these used 26 vCPU-minutes."]}}